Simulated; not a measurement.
{"formula": "Na3Nd2DySe6", "space_group": "C2/m", "property": "refractive index and optical absorption", "method": {"name": "r²SCAN+rVV10 by independent particles, moved to HSE06's gap, without excitons, local fields, phonons or spin–orbit coupling", "program": "our DFT code", "known_error": "We have no test with 4f electrons held in the core, and in our tests on 54 other crystals with direct gaps over 1.2 eV, it missed the refractive index measured below the gap by 3% on average."}, "notes": ["The 4f electrons of Nd and Dy are held in the core, so every transition from or to them is missing, and the real crystal can absorb light below these onsets.", "The onsets share the error of HSE06's gap. In our tests on six semiconductors with 4f electrons in the core, HSE06's gap was narrower than the measured one, mostly an edge of absorption, by 0.35 eV on average and by up to 0.6.", "Coordinates of k are in the reciprocal axes of the conventional cell.", "The remaining notes are on the crystal's structure and ground state.", "Nd and Dy are calculated as trivalent, with their 4f electrons held in the core, so those moments and levels are left out. Their PAW files are pslibrary's, regenerated with an added f projector that was set by agreement with VASP.", "The gap in r²SCAN+rVV10 is usually too narrow, but the 4f levels that are left out, above all Pr's and Tb's, can really lie inside a wide gap, and make the real one narrower still."], "caution": "Some of these results are doubtful; see the notes after them.", "values": {"refractive_index_at_long_wavelengths": 2.39, "electronic_permittivity": 5.7, "refractive_index_at_589_nm": 2.56, "refractive_index_at_589_nm_by_polarisation": {"perpendicular to the ab plane": 2.43, "along b": 2.62, "along a": 2.62}, "birefringence_at_long_wavelengths": 0.138, "birefringence_at_589_nm": 0.187, "abbe_number": null, "onset_of_direct_absorption_at_1_per_μm_eV": 3.36, "onset_above_band_gap_eV": 0.81, "onset_of_direct_absorption_at_10_per_μm_eV": 3.43, "direct_absorption_at_589_nm_per_μm": 0, "efficiency_of_an_ideal_solar_cell_0.5_μm_thick_by_direct_absorption_percent": 1.6}, "structure": {"cell": {"a": 7.274, "b": 12.599, "c": 7.291, "beta": 109.45}, "sites": [["Na", "2a", 0, 0, 0], ["Na", "4g", 0, 0.3321, 0], ["Nd", "4h", 0, 0.1664, 0.5], ["Dy", "2d", 0, 0.5, 0.5], ["Se", "4i", 0.2544, 0, 0.7373], ["Se", "8j", 0.2418, 0.3374, 0.738]], "relaxed_in": "r²SCAN+rVV10", "starting_structure": "a calculated one from the Alexandria database"}, "ground_state": {"method": "r²SCAN+rVV10", "program": "our DFT code", "energy_above_hull_meV_per_atom": 3, "magnetic_order_without_4f_moments": "none"}, "notes_on_the_results": {"notes": ["Every transition is moved up by 0.49 eV, which makes the least direct gap 2.95 eV, as in HSE06. The band gap in HSE06 is 2.55 eV, and without phonons nothing is absorbed between the two.", "The transition across r²SCAN+rVV10's least direct gap, at the zone-boundary point k = (0.5, 0.5, −0.5), is forbidden or nearly so: its Kane energy 2|p|²/m is under 0.01 eV. The first transition at that point whose mean Kane energy is 1 eV or more lies 0.45 eV higher.", "Direct absorption that is under 1 per μm, but can still matter in a thick piece, begins at the least direct gap of 2.95 eV.", "The polarisations' onsets lie close together: their spread, from where one reaches 1 per μm to where all do, is 0.02 eV.", "Up to 10 eV, the mean ε₂, smoothed by 0.1 eV, has peaks of 10 at 3.9 eV and 10 at 6.4 eV.", "The mean index rises by 0.1585 from 656 to 486 nm, for an Abbe number of 9.8, which doesn't count, since with phonons the crystal would absorb some of that light across its indirect gap.", "Sunlight (AM1.5G) offers 5.7 mA/cm² above the band gap of 2.55 eV, of which a film 500 nm thick on a mirror, with no reflection at its front, absorbs 0.8 by direct transitions. With only the radiative loss of a perfect absorber with that gap, a film's efficiency would be 1.6%. With so indirect a gap a real film also absorbs with a phonon's help, as silicon does, and could be far more efficient."]}, "run_times": {"this_property": ["Our DFT code, HSE06 single point with band energies (12 atoms, 36 k-points, bands at 4 k-points): 5.1 min on 16 vCPUs (Intel Xeon).", "Our DFT code, r²SCAN+rVV10 single point with independent-particle optics (12 atoms, 4×4×4 k-mesh, 150 bands, k·p interpolation between the k-points): 2.6 min on 4 vCPUs (Intel Xeon).", "Our DFT code, r²SCAN+rVV10 single point with independent-particle optics (12 atoms, 4×4×4 k-mesh, 1 k-point for the optics, 37 empty bands): 60 s on 4 vCPUs (Intel Xeon).", "Together these used 96 vCPU-minutes."]}}